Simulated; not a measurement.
{"formula": "Hf2Fe2Ir2ZnAl", "space_group": "P-4m2", "property": "magnetic ground state among collinear orders", "method": {"name": "r²SCAN", "program": "dft", "known_error": "On metals of V to Ni other than oxides and halides in our tests, it told rightly whether a magnet has a net moment or is an antiferromagnet in 82 of 96, made strong magnets' net moments 14% too large on average, and gave moments to 13 of 22 that have no magnetic order. Its competing phases and elements may have used any of our builds. Put on one zero, their energies agreed within 0.13 meV per atom in nine of ten, but about one magnetic run in fifty ended in another state."}, "notes": ["The moments are spins alone, and a site's is that within a sphere whose radius is about 0.4 of its atom's shortest bond.", "A label such as Hf1 counts that element's sites, in the structure's order.", "The values with spin–orbit coupling rest on a further run, with no atom moved and the spins started along c. All the others leave it out.", "r²SCAN puts the magnetic metals Cr, Fe and Co too low in energy beside many of their compounds, so one that has been made can seem unstable, most of all where that element is among its competing phases.", "Plain r²SCAN's moments in the antiferromagnetic metals that we tested were about right where the measured ones are large, but 1 to 2 μB too high where those are about 2 μB or less. Plain r²SCAN also gives moments, small or large, to many metals that have no magnetic order."], "caution": "Some of these results are doubtful; see the notes after them.", "structure": {"cell": {"a": 4.471, "c": 6.041}, "sites": [["Hf", "1a", 0, 0, 0], ["Hf", "1c", 0.5, 0.5, 0.5], ["Fe", "2g", 0, 0.5, 0.251], ["Ir", "2g", 0, 0.5, 0.7409], ["Zn", "1b", 0.5, 0.5, 0], ["Al", "1d", 0, 0, 0.5]], "relaxed_in": "r²SCAN", "starting_structure": "a calculated one from the Open Quantum Materials Database"}, "values": {"magnetic_order": "antiferromagnetic", "kind_of_order_is_decided_in_this_method": true, "net_moment_μB_per_formula_unit": 0.0, "site_moments_μB": {"Hf1": [0.19, -0.19], "Fe": [2.34, -2.34], "Ir": [0.08, -0.08], "Zn": [0.03, -0.03]}, "with_spin_orbit": {"sizes_of_spin_moments_μB": {"Hf": {"from": 0.0, "to": 0.19}, "Fe": 2.35}}, "without_it_on_the_same_k_points": {"sizes_of_spin_moments_μB": {"Hf": {"from": 0.0, "to": 0.2}, "Fe": 2.35}}, "list_of_orders": [{"order": "spins opposed in all of the Fe–Fe pairs at 4.39 Å, none at 4.43 Å and none at 6.15 Å", "energy_meV_per_magnetic_atom": -43}, {"order": "the ground state's order (spins opposed in half of the Fe–Fe pairs at 4.39 Å, none at 4.43 Å and all at 6.15 Å)", "energy_meV_per_magnetic_atom": -43}, {"order": "spins opposed in half of the Fe–Fe pairs at 4.39 Å, all at 4.43 Å and all at 6.15 Å", "energy_meV_per_magnetic_atom": -24}, {"order": "spins opposed in half of the Fe–Fe pairs at 4.39 Å, all at 4.43 Å and none at 6.15 Å", "energy_meV_per_magnetic_atom": -21}, {"order": "parallel spins", "energy_meV_per_magnetic_atom": 0}]}, "ground_state": {"method": "r²SCAN", "program": "dft", "energy_above_hull_meV_per_atom": 146}, "notes_on_the_results": {"notes": ["By their coarse meshes of k-points, the list's energies can be several meV off.", "Spins are opposed in all of the Fe–Fe pairs at 4.36 Å and in none at 4.38 Å. The spins form (001) layers 3.0 Å apart, two up and two down.", "This is the lowest state found from 14 collinear starts. The list's distances and energies, per Fe, are from rougher runs with fewer k-points, on the structure relaxed from parallel spins. With the two compared states relaxed and with the full k-points, this state lies 53 meV per Fe below parallel spins. The order that is lowest in the list ends 14.1 meV per Fe above this one. The list leaves out further states, from −3.1 up."]}}